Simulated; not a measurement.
{"formula": "Cs2LiMnCl6", "space_group": "C2/m", "property": "relaxed structure and formation energy", "method": {"name": "r²SCAN+U+rVV10 (U = 1.7 eV on Mn)", "program": "dft", "known_error": "On oxides and halides with a U in our tests, it missed measured formation enthalpies by 0.03 eV per atom and volumes by 2% on average. Its competing phases and elements may have used any of our builds. Put on one zero, their energies agreed within 0.13 meV per atom in nine of ten, but about one magnetic run in fifty ended in another state."}, "notes": ["A learned potential took the relaxation's first steps, and DFT finished it. No distortion of lower symmetry was looked for, except any that an order of spins or orbitals brings, so the crystal may be unstable against one.", "The hull is built from a list of measured and predicted phases of these elements, in the same method. Most of those were relaxed by a learned potential and then loosely by DFT, which in a few left the potential's cell as it was.", "The energies of the metals with a U, and of O₂, F₂ and Cl₂, each have a shift that is fitted to measured formation enthalpies.", "A label such as Cl1 counts that element's sites, in the structure's order.", "The formation energy is relative to bcc Cs, bcc Li, Mn's fitted energy and Cl₂'s fitted energy.", "Our list of phases has no other structure of this formula, so none was compared.", "In our tests on five chlorides and bromides, the gap in r²SCAN with a U was up to 1.5 eV too narrow.", "r²SCAN+U+rVV10 can choose the wrong magnetic order, or give one to a crystal that really has none."], "caution": "Some of these results are doubtful; see the notes after them.", "values": {"formation_energy_eV_per_atom": -1.916, "energy_above_hull_meV_per_atom": 0, "band_gap_eV": 0.53, "gap_is_direct": false, "least_direct_gap_eV": 0.65, "density_g_per_cm3": 3.38, "volume_Å3_per_atom": 26.52, "magnetic_order": "ferromagnetic", "kind_of_order_is_decided_in_this_method": false, "net_moment_μB_per_formula_unit": 4.0, "dimensions_of_bonding": 3, "is_polar": false, "nearest_neighbours_Å": {"Mn–Cl": 2.33, "Li–Cl": 2.51, "Cs–Cl": 3.51}, "neighbours": {"Cs": "12 Cl at 3.51 to 3.84 Å [CsCl₁₂ anticuboctahedron]", "Li": "6 Cl (2 at 2.51 and 4 at 2.52 Å) [LiCl₆ octahedron, angles 81 to 99°]", "Mn": "6 Cl (4 at 2.33 and 2 at 2.57 Å) [MnCl₆ octahedron, uneven bonds]", "Cl1": "1 Li at 2.51 Å, 1 Mn at 2.57 Å and 4 Cs (2 at 3.51, 1 at 3.64 and 1 at 3.67 Å)", "Cl2": "1 Mn at 2.33 Å, 1 Li at 2.52 Å and 4 Cs at 3.57 to 3.84 Å"}, "shortest_distances_of_other_pairs_Å": {"Li–Mn": 3.01}, "lowest_mixture_of_other_formulas": [{"formula": "Cs2MnCl6", "space_group": "Fm-3m", "share_of_atoms": 0.45, "formation_energy_eV_per_atom": -1.705, "structure_is_from": "the Materials Project"}, {"formula": "Cs2MnCl4", "space_group": "I4/mmm", "share_of_atoms": 0.35, "formation_energy_eV_per_atom": -2.071, "structure_is_from": "the Materials Project"}, {"formula": "LiCl", "space_group": "Fm-3m", "share_of_atoms": 0.2, "formation_energy_eV_per_atom": -2.07, "structure_is_from": "the Materials Project"}], "energy_above_that_mixture_meV_per_atom": -10}, "structure": {"cell": {"a": 12.533, "b": 7.021, "c": 6.028, "beta": 90.69}, "sites": [["Cs", "4i", 0.3278, 0, 0.753], ["Li", "2a", 0, 0, 0], ["Mn", "2c", 0, 0, 0.5], ["Cl", "4i", 0.1634, 0, 0.2457], ["Cl", "8j", 0.075, 0.2341, 0.726]], "relaxed_in": "r²SCAN+U+rVV10 (U = 1.7 eV on Mn)", "before_relaxation": {"source": "a guess, made by putting other elements into another crystal's structure, and relaxing or resizing it with learned potentials", "space_group": "C2/m", "cell": {"a": 12.683, "b": 7.163, "c": 6.039, "beta": 90.2}, "sites": [["Cs", "4i", 0.3265, 0, 0.7524], ["Li", "2a", 0, 0, 0], ["Mn", "2c", 0, 0, 0.5], ["Cl", "4i", 0.1613, 0, 0.2422], ["Cl", "8j", 0.074, 0.2281, 0.7228]]}}, "notes_on_the_results": {"notes": ["Another state ties with parallel spins, which are shown by convention.", "Through its 6 Cl, Li shares faces with 2 Mn. Through its 6 Cl, Mn shares faces with 2 Li. That count leaves out Cs.", "The relaxed crystal is itself among the listed phases, one built by analogy with a form of Cs₂LiCrCl₆.", "The magnetic order is undecided, since the lowest states are too close to rank with confidence.", "Occupations of the d shells' natural orbitals, out of 1 for each spin, with U = 1.7 eV on Mn: Mn, majority 1.00 × 3, 0.99, 0.60 and minority 0.24, 0.16, 0.07, 0.05 × 2.", "The electrons with a U may settle in several states, and this is the lowest that a search found in this cell.", "The band gap is indirect, from Γ to a point near k = (0.02, 0.5, 0.5). Both edges of the gap belong to the majority spin. The least direct gap within one spin lies at a point near k = (0, 0.41, 0.24). Here k is in the reciprocal axes of the conventional cell."]}, "run_times": {"relaxation_and_ground_state": ["The learned potential PET-OMat, first guess at the structure, which DFT may not use (10 atoms): 11 s on 4 vCPUs (AMD EPYC).", "r²SCAN+U+rVV10 single point, 9 runs (10 atoms, spin-polarised): from 11 s (24 k-points, light settings) to 20 s (4×4×4 k-mesh, light settings) on 4 vCPUs (Intel Xeon), summing to 2.4 min.", "r²SCAN+U+rVV10 single point, 8 runs (spin-polarised): from 6 s (20 atoms, 24 k-points, light settings) to 27 s (40 atoms, 12 k-points, light settings) on 16 vCPUs, summing to 1.8 min.", "r²SCAN+U+rVV10 search for the lowest filling of the orbitals, 2 runs (10 atoms, spin-polarised, light settings): 22 s (12 k-points) and 25 s (8 k-points) on 4 vCPUs (Intel Xeon).", "r²SCAN+U+rVV10 relaxation, 5 runs (spin-polarised): from 13 s (10 atoms, 144 k-points, 2 steps) to 26 s (10 atoms, 72 k-points, 7 steps) on 16 vCPUs (Intel Xeon), summing to 90 s.", "r²SCAN+U+rVV10 single point with band energies, 3 runs (10 atoms, 162 k-points, spin-polarised): from 11 s (bands at 101 k-points) to 36 s (bands at 160 k-points) on 16 vCPUs, summing to 62 s.", "Together these used 83 vCPU-minutes."]}}